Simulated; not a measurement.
{"formula": "C6H10Cl6O2", "space_group": "P2_1/c", "property": "effective masses", "method": {"name": "r²SCAN+rVV10 without spin–orbit coupling or phonons, as the bare bands' conductivity masses, averaged over each edge's carriers at 300 K", "program": "The DFT code and BoltzTraP2 26.3.1"}, "notes": ["A carrier's mass is the harmonic mean over directions.", "The distance to the next band is the least at one k-point, among the states within 0.1 eV of the edge.", "A density-of-states mass gives the effective density of states at 300 K, and can lie under the conductivity mass where a band isn't parabolic.", "Values are capped at 50 mₑ. A heavier mass is only rough, and the interpolation's noise can make it far too light.", "Coordinates of k are in the reciprocal axes of the conventional cell.", "The remaining notes are on the crystal's structure and ground state.", "In a crystal of molecules, the gap in r²SCAN+rVV10 was typically 35 to 45% narrower than by G₀W₀ in our tests."], "values": {"electron_mass_mₑ": 5.5, "electron_masses_by_direction_mₑ": {"at 5° from a": 2.4, "along b": 12, "at 5° from the normal to the ab plane": 20}, "electron_density_of_states_mass_mₑ": 6.7, "effective_density_of_conduction_states_at_300_K_per_cm3": 4.4e+20, "conduction_bottom_at": "zone-boundary point k = (0.5, 0, 0)", "distance_to_the_next_conduction_band_eV": 0.0, "hole_mass_mₑ": 22, "hole_masses_by_direction_mₑ": {"along a": 10, "along b": 35, "normal to the ab plane": "over 50"}, "hole_density_of_states_mass_mₑ": 15, "effective_density_of_valence_states_at_300_K_per_cm3": 1.5e+21, "valence_top_at": "zone-boundary point k = (0, 0.5, 0)", "distance_to_the_next_valence_band_eV": 0.0}, "structure": {"cell": {"a": 5.827, "b": 9.2, "c": 11.951, "beta": 107.53}, "sites": [["C", "4e", 0.0009, 0.1492, 0.0191], ["C", "4e", 0.1744, 0.5477, 0.4498], ["C", "4e", 0.4506, 0.0341, 0.2993], ["H", "4e", 0.078, 0.691, 0.5701], ["H", "4e", 0.0474, 0.2406, 0.0799], ["H", "4e", 0.1015, 0.5102, 0.3587], ["H", "4e", 0.347, 0.6013, 0.4609], ["H", "4e", 0.4059, 0.0509, 0.2049], ["O", "4e", 0.2215, 0.0757, 0.0263], ["Cl", "4e", 0.2334, 0.5211, 0.1409], ["Cl", "4e", 0.3111, 0.6307, 0.8216], ["Cl", "4e", 0.3381, 0.1831, 0.3608]], "relaxed_in": "r²SCAN+rVV10", "starting_structure": "a measured one from the Crystallography Open Database"}, "ground_state": {"method": "r²SCAN+rVV10", "program": "dft", "energy_above_hull_meV_per_atom": 272, "magnetic_order": "none"}, "notes_on_the_results": {"notes": ["Holes, whose edge lies at the zone-boundary point k = (0, 0.5, 0): 10.0 mₑ along a, 34.7 along b and 180 normal to the ab plane, with a harmonic mean of 22.4. Their density-of-states mass, with all bands and valleys, is 15.2 mₑ. Two bands meet at the edge, to within 5 meV.", "The remaining notes are on the crystal's structure and ground state.", "Its volume ends 8% smaller than in the measured structure from which it began. The calculation leaves out thermal and zero-point expansion."], "on_the_method": {"known_error": "We have no test on crystals of molecules or on bands as narrow as its electrons' and holes', whose masses depend strongly on the functional, and whose real carriers often hop as small polarons."}}, "run_times": {"this_property": ["r²SCAN+rVV10 single point with band energies, 6 runs (48 atoms, 16 k-points): from 10 s (bands at 1 k-point) to 68 s (bands at 320 k-points) on 16 vCPUs, summing to 3.6 min.", "BoltzTraP2, band interpolation and Boltzmann transport (48 atoms, 6 bands, 230 irreducible k-points): 3 s on 4 vCPUs (AMD EPYC).", "Together these used 57 vCPU-minutes."]}}